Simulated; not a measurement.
{"formula": "Zn3MnSe4", "space_group": "P-43m", "property": "phonon spectrum", "method": {"name": "harmonic phonons by finite displacements in r²SCAN", "program": "The DFT code for the forces and phonopy 4.13 for the interpolation, with our own scripts for the force constants and sums", "known_error": "In our tests of r²SCAN on magnetic insulators, mostly with a U, the highest optical frequency at Γ, without any longitudinal shift, was typically 1% from the measured one and at worst 35% (17 crystals), and the entropy, which lacks the spins' part, up to 22% too low (4)."}, "notes": ["The force constants are from frozen waves at 6 distinct wavevectors, on a superlattice that is at least 11 Å across.", "Its magnetic state has less symmetry than its space group, as has any distortion that comes with it, which can split modes, and where it makes two kinds of one named point, the softer is listed.", "The LO–TO splitting is from Born charges and ε∞ found by perturbation theory with PBEsol+U, on the crystal as relaxed in PBEsol+U, with a U of 3.9 eV on Mn, so the longitudinal modes and the highest frequency are less sure than the rest.", "The optical frequencies at Γ are without the shift of the longitudinal modes.", "The sums over the modes are given whether or not the crystal survives to each temperature, and leave out anharmonicity, thermal expansion and the spins' part.", "An instability between the calculated wavevectors could be missed, as could a weak one to a uniform strain.", "The Debye temperature is that of a Debye spectrum with the same mean frequency, and can lie far from the usual one, which rests on the sound waves.", "The dispersion's lines are in the reciprocal axes of the conventional cell, and run from Γ up to the wave that doubles the primitive cell. A point with * is interpolated, which is least sure for the lowest branches, and can make a real mode imaginary. At ζ = 0 the longitudinal modes have their shift for that direction. The moments make some equivalent directions unlike. Each line is only one of those, and its indices don't say which.", "The remaining notes are on the crystal's structure and ground state.", "r²SCAN can choose the wrong magnetic order, or give one to a crystal that really has none."], "caution": "The crystal's structure or ground state is in some doubt; see the notes after the results.", "structure": {"cell": {"a": 5.719}, "sites": [["Zn", "3c", 0, 0.5, 0.5], ["Mn", "1a", 0, 0, 0], ["Se", "4e", 0.2545, 0.2545, 0.2545]], "relaxed_in": "r²SCAN", "starting_structure": "a calculated one, made by putting other elements into a structure from the Materials Project or the Crystallography Open Database and relaxing it with the learned potential PET-OMat"}, "values": {"has_imaginary_modes": false, "highest_frequency_cm-1": 248, "optical_frequencies_at_gamma_cm-1": [70, 70, 70, 71, 71, 71, 188, 188, 188, 194, 194, 194, 200, 200, 200, 201, 201, 201, 226, 226, 227], "highest_longitudinal_frequency_at_gamma_cm-1": 246, "frequencies_at_zone_boundary_cm-1": {"R": [52, 52, 52, 54, 54, 54, 54, 54, 166, 166, 166, 169, 199, 199, 199, 201, 201, 204, 204, 204, 206, 227, 227, 228], "X": [54, 55, 62, 62, 80, 85, 92, 92, 109, 116, 174, 176, 179, 179, 198, 198, 202, 202, 212, 220, 225, 225, 231, 248], "M": [56, 60, 60, 61, 83, 83, 86, 92, 136, 140, 142, 142, 196, 196, 198, 198, 201, 204, 215, 215, 220, 225, 226, 240]}, "dispersion_cm-1": {"(ζ, 0, 0)": {"ζ = 0": [0, 0, 0, 70, 70, 70, 71, 71, 71, 188, 188, 188, 194, 194, 195, 200, 200, 201, 201, 201, 218, 226, 226, 246], "ζ = 1/8*": [18, 18, 30, 69, 69, 71, 73, 74, 74, 175, 185, 186, 192, 192, 200, 200, 202, 202, 204, 204, 220, 226, 226, 247], "ζ = 1/4*": [34, 34, 59, 68, 68, 75, 78, 81, 81, 157, 181, 181, 187, 187, 199, 199, 202, 202, 208, 213, 225, 225, 225, 247], "ζ = 3/8*": [48, 48, 65, 65, 78, 82, 87, 89, 89, 136, 176, 178, 181, 181, 198, 198, 202, 202, 211, 218, 225, 225, 230, 247], "ζ = 1/2": [54, 55, 62, 62, 80, 85, 92, 92, 109, 116, 174, 176, 179, 179, 198, 198, 202, 202, 212, 220, 225, 225, 231, 248]}, "(ζ, ζ, 0)": {"ζ = 0": [0, 0, 0, 70, 70, 70, 71, 71, 71, 188, 188, 188, 194, 194, 195, 200, 200, 201, 201, 201, 218, 226, 226, 246], "ζ = 1/8*": [21, 28, 44, 70, 71, 71, 74, 74, 78, 172, 174, 184, 191, 199, 200, 200, 200, 202, 206, 206, 221, 226, 227, 246], "ζ = 1/4*": [37, 54, 71, 71, 72, 78, 80, 84, 89, 153, 155, 174, 188, 199, 200, 200, 201, 202, 212, 213, 220, 226, 228, 243], "ζ = 3/8*": [49, 65, 65, 68, 74, 81, 86, 92, 115, 141, 144, 160, 192, 197, 199, 200, 202, 203, 215, 216, 218, 226, 228, 241], "ζ = 1/2": [56, 60, 60, 61, 83, 83, 86, 92, 136, 140, 142, 142, 196, 196, 198, 198, 201, 204, 215, 215, 220, 225, 226, 240]}, "(ζ, ζ, ζ)": {"ζ = 0": [0, 0, 0, 70, 70, 70, 71, 71, 71, 188, 188, 188, 194, 194, 195, 200, 200, 201, 201, 201, 218, 226, 226, 246], "ζ = 1/8*": [26, 26, 57, 70, 70, 71, 77, 77, 79, 171, 171, 174, 197, 199, 199, 200, 200, 200, 207, 207, 222, 226, 226, 245], "ζ = 1/4*": [44, 44, 68, 68, 68, 82, 82, 84, 109, 155, 155, 158, 199, 199, 200, 200, 201, 201, 211, 211, 222, 226, 226, 241], "ζ = 3/8*": [51, 51, 59, 60, 60, 66, 66, 68, 148, 159, 159, 163, 198, 199, 199, 201, 201, 201, 207, 207, 214, 227, 227, 233], "ζ = 1/2": [52, 52, 52, 54, 54, 54, 54, 54, 166, 166, 166, 169, 199, 199, 199, 201, 201, 204, 204, 204, 206, 227, 227, 228]}}, "density_of_states": {"bin_width_cm-1": 20, "percent_of_modes": [0, 1, 8, 18, 8, 1, 2, 6, 5, 15, 21, 12, 3]}, "mean_frequency_cm-1": 152, "mean_frequency_by_element_cm-1": {"Zn": 142, "Mn": 168, "Se": 155}, "debye_temperature_of_the_mean_frequency_K": 292, "widest_gap_cm-1": 0, "zero_point_energy_meV_per_atom": 28.3, "vibrational_free_energy_meV_per_atom": {"50 K": 27, "100 K": 23, "200 K": 1, "298 K": -32, "600 K": -175, "1000 K": -425}, "vibrational_entropy_J_per_K_mol_atoms": {"50 K": 4.8, "100 K": 13.5, "200 K": 27.3, "298 K": 36.5, "600 K": 53.4, "1000 K": 66.1}, "isochoric_heat_capacity_J_per_K_mol_atoms": {"50 K": 8.4, "100 K": 16.7, "200 K": 22.3, "298 K": 23.7, "600 K": 24.6, "1000 K": 24.8}, "isochoric_specific_heat_at_298_K_J_per_g_K": 0.334, "mean_on_site_force_constant_N_per_m": {"Zn": 94, "Mn": 109, "Se": 132}, "rms_displacement_along_one_axis_at_298_K_Å": {"Zn": 0.115, "Mn": 0.114, "Se": 0.1}, "rms_displacement_along_one_axis_at_0_K_Å": {"Zn": 0.049, "Mn": 0.05, "Se": 0.043}}, "ground_state": {"method": "r²SCAN", "program": "dft", "energy_above_hull_meV_per_atom": 13, "magnetic_order": "antiferromagnetic"}, "notes_on_the_results": {"notes": ["The zone's boundary is listed only where a wave doubles the cell. The softest mode there has 52% of its kinetic energy on Zn and 48% on Se. Zn moves furthest.", "The spectrum has no gap wider than 6 cm⁻¹.", "The forces are those of its calculated antiferromagnetic order at 0 K.", "The remaining notes are on the crystal's structure and ground state.", "Without a U, the gap in r²SCAN of a compound with moments on an open d shell can be several times too narrow."]}, "run_times": {"this_property": ["r²SCAN single point (16 atoms, 64 k-points, spin-polarised): 79 s on 4 vCPUs (Intel Xeon).", "r²SCAN single point, 35 runs (spin-polarised): from 10 s (16 atoms, 64 k-points) to 1.9 min (32 atoms, 32 k-points) on 16 vCPUs, summing to 29 min.", "PBEsol+U single point, 2 runs (16 atoms, spin-polarised): 19 s (24 k-points) and 58 s (175 k-points) on 4 vCPUs (Intel Xeon).", "PBEsol+U relaxation (16 atoms, 24 k-points, spin-polarised, 5 steps): 34 s on 4 vCPUs (Intel Xeon).", "PBEsol+U single point with band energies (16 atoms, 175 k-points, bands at 38 k-points, spin-polarised): 39 s on 16 vCPUs (Intel Xeon).", "PBEsol+U single point with band energies (16 atoms, 175 k-points, bands at 3 k-points, spin-polarised): 52 s on 4 vCPUs (Intel Xeon).", "PBEsol+U DFPT permittivity and Born charges with their ground state (16 atoms, 72 k-points, 288-point k-mesh for the density and further k-points of its own for the field's response, spin-polarised): 79 s on 32 vCPUs (Intel Xeon).", "phonopy, phonon spectrum and thermal properties from given force constants (8 atoms): 1 s on 4 vCPUs (AMD EPYC).", "phonopy, phonon density of states from given force constants (8 atoms): 1 s on 4 vCPUs (AMD EPYC).", "phonopy, phonon dispersion from given force constants (8 atoms): 2 s on 4 vCPUs (AMD EPYC).", "Together these used 8.8 vCPU-hours."]}}